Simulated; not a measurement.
{"formula": "Zr4Cu2C", "space_group": "Fd-3m", "property": "electric field gradients and quadrupole couplings", "method": {"name": "r²SCAN", "program": "dft", "known_error": "In our tests on 74 crystals, 83 quadrupole couplings of various elements lay typically 10% from the measured ones, and within 25% four times in five, though small ones can be far off."}, "notes": ["The gradients are for atoms at rest. Vzz is the tensor's principal value of largest size. A coupling is the size of eQVzz/h, for the isotope's tabulated quadrupole moment Q (Stone, IAEA, INDC(NDS)-0833, 2021). A site's number counts its element's sites in the structure's order."], "caution": "Some of these results are doubtful; see the notes after them.", "structure": {"origin_choice": 2, "cell": {"a": 12.393}, "sites": [["Zr", "16c", 0, 0, 0], ["Zr", "48f", 0.4428, 0.125, 0.125], ["Cu", "32e", 0.2066, 0.2066, 0.2066], ["C", "16d", 0.5, 0.5, 0.5]], "relaxed_in": "r²SCAN", "starting_structure": "a calculated one from the Alexandria database"}, "values": {"sites": {"Zr1": {"Vzz_1e21_V_per_m2": -1.7, "asymmetry": 0.0, "isotope": "91Zr", "quadrupole_coupling_size_MHz": 7.25, "highest_NQR_line_MHz": 2.17}, "Zr2": {"Vzz_1e21_V_per_m2": -17.9, "asymmetry": 0.14, "isotope": "91Zr", "quadrupole_coupling_size_MHz": 76.0, "highest_NQR_line_MHz": 22.7}, "Cu": {"Vzz_1e21_V_per_m2": -1.08, "asymmetry": 0.0, "Vzz_axis": "along ⟨111⟩", "isotope": "63Cu", "quadrupole_coupling_size_MHz": 5.73, "highest_NQR_line_MHz": 2.87}, "C": {"Vzz_1e21_V_per_m2": 0.0}}}, "ground_state": {"method": "r²SCAN", "program": "dft", "energy_above_hull_meV_per_atom": 29, "magnetic_order": "none"}, "notes_on_the_results": {"notes": ["Among the atoms of Cu, Vzz lies along 4 different directions.", "By Löwdin's projections, Cu's d orbitals hold 9.63 electrons, and dxy + dx²−y² − (dxz + dyz)/2 − dz² is −0.03, with z along the axis of Vzz. These counts move charge from anions to cations, so they compare only between sites with like neighbours, and to about 0.03 electron. A positive imbalance makes Vzz more positive, but uneven p orbitals, which aren't counted, often outweigh it.", "At C, Vzz is under 0.005 in size, and is counted as zero.", "At Zr1 and Zr2, a coarser mesh of k-points may change the gradient by up to a quarter, or by 0.04 × 10²¹ V/m² where it is small."]}, "run_times": {"this_property": ["r²SCAN single point with electric field gradients (28 atoms, 6×6×6 k-mesh): 13 s on 16 vCPUs (Intel Xeon).", "r²SCAN single point with electric field gradients (28 atoms, 5×5×5 k-mesh): 35 s on 4 vCPUs (Intel Xeon).", "r²SCAN single point (28 atoms, 6×6×6 k-mesh): 21 s on 16 vCPUs (Intel Xeon).", "Together these used 11 vCPU-minutes."]}}